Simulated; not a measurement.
{"formula": "Sr4O(SeO3)Se2", "space_group": "Pm", "property": "point defect", "of": {"defect": "interstitial H"}, "method": {"name": "DD-RSH-CAM supercell at one k-point, with the atoms held where r²SCAN left them after a search in PBEsol, and corrected for its size", "program": "VASP 6.6.1, with our DFT code for the band gap and the permittivities, and pydefect 0.10.1 for the correction"}, "notes": ["Charges from +1 to −1 were calculated, in a supercell of 55 atoms whose images lie 11.3 Å apart. There, at one mean-value k-point, away from Γ, VASP relaxed eleven defect structures with PBEsol, and then, with r²SCAN, the best at each charge that the defect held. A relaxation stops, often at its first step in the second functional, once it is predicted to gain under 4 meV more in the first or 8 meV in the second, and that gain is counted. One that runs out of steps may have up to 50 meV left. The size correction (after Kumagai and Oba) uses a static permittivity of 11.5 to 14.8 by axis.", "VASP then ran DD-RSH-CAM on four of the defect's structures and on the perfect cell, with the atoms held. Those are the states that were stable in r²SCAN or might become so, and the hybrid hasn't tested any other charge. The valence-band top is the perfect cell's highest level, moved by r²SCAN's step from its k-point to the true top, and the gap of 4.2 eV is DD-RSH-CAM's by our DFT code. DD-RSH-CAM's share of exact exchange falls from 100% at short range to 24% at long range, which is the inverse of the crystal's electronic permittivity, and is half way between at 0.4 Å.", "Only its likeliest places were calculated, so a lower one may have been missed. Only the nearest neighbours are listed, so longer bonds may be left out.", "In our tests on nine oxides of Zn, Cd or main-group metals, DD-RSH-CAM's gap was always wider than the measured one, by 0.7 eV on average. So this gap may be too wide, and levels may lie nearer one edge or both than is given.", "The remaining notes are on the crystal's structure and ground state.", "The gap in r²SCAN is typically 20 to 30% too narrow, by our tests."], "values": {"host_band_gap_eV": 4.19, "stable_charges": [1, -1], "transition_levels": [{"charges": "+1/-1", "above_valence_band_eV": 3.06, "below_conduction_band_eV": 1.13}]}, "structure": {"cell": {"a": 4.202, "b": 9.215, "c": 6.625, "beta": 108.35}, "sites": [["Sr", "1a", 0, 0, 0], ["Sr", "1b", 0.0506, 0.5, 0.0975], ["Sr", "2c", 0.7482, 0.2758, 0.4988], ["O", "1a", 0.8819, 0, 0.5886], ["O", "1b", 0.6701, 0.5, 0.332], ["O", "2c", 0.1809, 0.1422, 0.3557], ["Se", "1a", 0.2561, 0, 0.5379], ["Se", "2c", 0.4516, 0.2586, 0.8931]], "relaxed_in": "r²SCAN", "starting_structure": "a calculated one from the Alexandria database"}, "ground_state": {"method": "r²SCAN", "program": "our DFT code", "energy_above_hull_meV_per_atom": 116, "magnetic_order": "none"}, "notes_on_the_results": {"notes": ["As the Fermi level rises through the gap, the defect's charge goes from +1 to −1. (+1/−1) lies 3.06 eV above the valence-band top and 1.13 eV below the conduction-band bottom. It takes more than one electron at once (negative U), and there the charge 0 lies 0.23 eV higher.", "Counting from the valence-band top, the study from r²SCAN's energies, in HSE06's gap of 3.4 eV, has (+1/0) at 2.18 eV; (0/−1) at 2.18 eV. That puts (+1/0) 1.17 eV and (0/−1) 1.17 eV below HSE06's conduction-band bottom. That study's energy at a charge of 0 isn't plain r²SCAN's, whose self-interaction tends to spread a carrier. The trapped electron's energy is taken from its orbital, as calculated in the same structure without that carrier.", "At a charge of +1, it has 1 O at 0.98 Å, and one O atom has moved 1.3 Å towards it. At a charge of −1, it has 3 Sr at 2.41 to 2.86 Å, and 2 O atoms have moved 1.1 to 1.2 Å away from it.", "With self-interaction taken out, the study in r²SCAN traps an electron 1.17 eV from the conduction-band bottom, at a charge of 0. Methods can differ by half an eV or more on such a carrier, even on one structure."], "on_the_method": {"known_error": "This sort of defect wasn't checked systematically, but donors' levels deeper than 0.1 eV were 0.4 eV from measured ones on average, and anion vacancies' 0.2 eV."}}, "run_times": {"this_property": ["Our DFT code, r²SCAN DFPT permittivity and Born charges with their ground state (11 atoms, 60 k-points, further k-points of its own for the field's response): 30 s on 16 vCPUs (Intel Xeon).", "Our DFT code, RPA@r²SCAN dielectric matrix at one q-point with its ground state (11 atoms, 3 k-points, 1,016 empty bands, 150 eV screening cutoff): 39 s on 16 vCPUs (Intel Xeon).", "Our DFT code, DD-RSH-CAM single point (11 atoms, 40 k-points): 64 s on 16 vCPUs (Intel Xeon).", "Our DFT code, DD-RSH-CAM's screened stand-in single point with band energies (11 atoms, 40 k-points, bands at 4 k-points): 2.7 min on 16 vCPUs (Intel Xeon).", "Our DFT code, r²SCAN single point (11 atoms, 40 k-points): 14 s on 4 vCPUs (AMD EPYC).", "Our DFT code, HSE06 single point with band energies (11 atoms, 40 k-points, bands at 4 k-points): 97 s on 16 vCPUs (AMD EPYC).", "Our DFT code, r²SCAN single point with band energies (11 atoms, 90 k-points, bands at 4 k-points): 19 s on 4 vCPUs (AMD EPYC).", "Our DFT code, r²SCAN DFPT Γ-point phonons, permittivity and Born charges with their ground state (11 atoms, 60 k-points, further k-points of its own for the field's response): 40 s on 16 vCPUs (AMD EPYC).", "pydefect, finite-size charge corrections, 20 runs: 1 to 3 s each on 4 vCPUs, summing to 42 s.", "Its runs, timed or not, include those on the perfect crystal, and the semilocal search for the defect's structures."]}}